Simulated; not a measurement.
{"formula": "CoNiAs", "space_group": "P4/nmm", "property": "magnetic ground state among collinear orders", "method": {"name": "r²SCAN", "program": "dft", "known_error": "On metals of V to Ni other than oxides and halides in our tests, it told rightly whether a magnet has a net moment or is an antiferromagnet in 82 of 96, made strong magnets' net moments 14% too large on average, and gave moments to 13 of 22 that have no magnetic order. Its competing phases and elements may have used any of our builds. Put on one zero, their energies agreed within 0.13 meV per atom in nine of ten, but about one magnetic run in fifty ended in another state."}, "notes": ["The moments are spins alone, and a site's is that within a sphere whose radius is about 0.4 of its atom's shortest bond.", "r²SCAN puts the magnetic metals Cr, Fe and Co too low in energy beside many of their compounds, so one that has been made can seem unstable, most of all where that element is among its competing phases.", "Plain r²SCAN's moments in the antiferromagnetic metals that we tested were about right where the measured ones are large, but 1 to 2 μB too high where those are about 2 μB or less. Plain r²SCAN also gives moments, small or large, to many metals that have no magnetic order."], "caution": "Some of these results are doubtful; see the notes after them.", "structure": {"origin_choice": 2, "cell": {"a": 3.526, "c": 5.923}, "sites": [["Co", "2c", 0.25, 0.25, 0.3544], ["Ni", "2a", 0.75, 0.25, 0], ["As", "2c", 0.25, 0.25, 0.7356]], "relaxed_in": "r²SCAN", "starting_structure": "a calculated one from the Alexandria database"}, "values": {"magnetic_order": "antiferromagnetic", "kind_of_order_is_decided_in_this_method": true, "net_moment_μB_per_formula_unit": 0.0, "site_moments_μB": {"Co": [1.32, -1.32]}, "list_of_orders": [{"order": "the ground state's order (spins opposed in half of the Co–Co pairs at 3.03 Å, half at 4.88 Å and none at 5.92 Å)", "energy_meV_per_magnetic_atom": -81}, {"order": "spins opposed in half of the Co–Co pairs at 3.03 Å, half at 4.88 Å and all at 5.92 Å", "energy_meV_per_magnetic_atom": -47}, {"order": "spins opposed in all of the Co–Co pairs at 3.03 Å, all at 4.88 Å and none at 5.92 Å (1.0 μB on Co)", "energy_meV_per_magnetic_atom": -21}, {"order": "spins opposed in all of the Co–Co pairs at 3.03 Å, none at 4.88 Å and all at 5.92 Å (0.8 μB on Co)", "energy_meV_per_magnetic_atom": -9.6}, {"order": "no moments", "energy_meV_per_magnetic_atom": 0}]}, "ground_state": {"method": "r²SCAN", "program": "dft", "energy_above_hull_meV_per_atom": 102}, "notes_on_the_results": {"notes": ["By their coarse meshes of k-points, the list's energies can be several meV off.", "Another structure of this formula, one from OQMD in space group P4/nmm too but with its atoms arranged differently, lies 30 meV per atom below the crystal.", "Spins are opposed in half of the Co–Co pairs at 3.03 Å and in all at 3.53 Å. The spins form alternating (110) layers, 2.5 Å apart.", "This is the lowest state found from 17 collinear starts. The list's distances and energies, per Co, are from rougher runs with fewer k-points, on one structure close to the final one. With the two compared states relaxed and with the full k-points, this state lies 52 meV per Co below the state without moments. The list leaves out further states, from −3.9 up.", "In its magnetic order, a distortion strains the crystal by up to 0.3%, which is averaged out in the structure that is given."]}}